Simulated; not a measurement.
{"formula": "Ni2Cu3Zn4", "space_group": "C2/m", "property": "optical response and colour of a metal", "method": {"name": "r²SCAN", "program": "dft", "known_error": "In our tests on 21 metals, its reflectance near 633 nm missed the measured one by 4 percentage points in the median, but by 19 to 28 in copper, TiN and AuAl₂, and in an earlier test by 38 in VN."}, "notes": ["The spectrum is that of independent particles, without local fields or spin–orbit coupling. The free electrons' damping isn't calculated, but taken as 0.1 eV. The transitions between bands are smeared by 0.1 eV, and their lifetimes, which would smooth peaks and dips, are left out.", "A reflectance is a flat surface's at normal incidence, and the colour is that of its mirror reflection in daylight. They and ε are means over polarisations. The film is free-standing and has that mean ε, and the sunlight is AM1.5G. The sphere is far smaller than the wavelength, and a value for a range is a mean over photon energy.", "r²SCAN puts the filled d bands of Cu too high, so any transitions from them begin too low, in a true metal by some tenths of an eV.", "The lowest plasmon is taken as the first energy at which ε₁ rises through zero with an ε₂ under 2, or under 5 if that zero is sharp. The strongest peak of energy loss can lie far higher. Over 8 eV ε₁ often grazes zero, so the plasmon can be many eV wide, and another zero could have counted. Its energy hasn't been tested against measurement."], "structure": {"cell": {"a": 7.747, "b": 3.734, "c": 7.633, "beta": 103.27}, "sites": [["Ni", "4i", 0.3342, 0, 0.7811], ["Cu", "2a", 0, 0, 0], ["Cu", "4i", 0.3323, 0, 0.4422], ["Zn", "4i", 0.0057, 0, 0.3333], ["Zn", "4i", 0.3339, 0, 0.1125]], "relaxed_in": "r²SCAN", "starting_structure": "a calculated one from the Alexandria database"}, "values": {"unscreened_plasma_energy_of_free_electrons_eV": 6.79, "least_unscreened_plasma_energy_over_polarisations_eV": 5.84, "polarisation_of_plasmon_and_onset": "in the direction in which the crystal conducts best", "lowest_plasmon_eV": 11.98, "interband_onset_eV": null, "reflectance_percent": {"450 nm": 51, "550 nm": 56, "633 nm": 64, "650 nm": 66}, "permittivity_at_633_nm": {"ε1": -8.9, "ε2": 12}, "interband_ε2": {"0.5 eV": 62, "0.75 eV": 40, "1 eV": 26, "1.25 eV": 18, "1.5 eV": 13, "2 eV": 11, "3 eV": 11, "5 eV": 8.0}, "plasmonic_quality_−ε1/ε2_at_633_nm": 0.77, "colour_CIELAB": {"L*": 80, "a*": 4, "b*": 6, "C*": 7}, "sunlight_absorbed_by_an_opaque_piece_percent": 29, "daylight_through_a_10_nm_film_percent": 34, "width_of_hyperbolic_range_eV": 0.0, "absorption_of_a_small_sphere_in_water_um2_per_um3": {"400 to 700 nm": 22, "700 to 1350 nm": 3.7}, "mean_interband_ε2_from_800_to_2500_nm": 29}, "ground_state": {"method": "r²SCAN", "program": "dft", "energy_above_hull_meV_per_atom": 22, "magnetic_order": "none"}, "notes_on_the_results": {"notes": ["The free electrons' plasma energy is 6.79 eV (7.7 at 8° from a, 6.7 along b and 5.8 nearly perpendicular to the ab plane). The plasmon is given for light polarised in the direction in which the crystal conducts best. With the transitions between bands, the lowest plasmon lies at 11.98 eV, where that polarisation's ε₁ rises through zero and ε₂, with the free electrons' part, is 1.6.", "For light polarised in the direction in which the crystal conducts best, the ε₂ of the transitions between bands is already over 1 at 0.3 eV, the lowest energy that is looked at, so no onset is given. A clear window, in which it stays under 1 just above the plasmon, is looked for only where the plasmon lies under 5 eV.", "At 633 nm, depending on the polarisation, the reflectance runs from 60 to 69%, a contrast of 8 points by the unrounded values.", "The absorption of a small sphere of it in water has no strong, clear peak between 0.5 and 5 eV, but rises to 64 μm² per μm³ by 5 eV. The sphere's plasmon needs ε₁ near −3.5 and a small ε₂."]}, "run_times": {"this_property": ["r²SCAN single point with independent-particle optics (9 atoms, 576 k-points, 288-point k-mesh for the optics, 118 bands, k·p interpolation between the k-points): 2.4 min on 4 vCPUs (AMD EPYC)."]}}